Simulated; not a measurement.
{"formula": "Na2CoAuH6", "space_group": "P-3m1", "property": "orbital make-up of the electronic states", "method": {"name": "r²SCAN, with Löwdin's projections of the states", "program": "our DFT code", "known_error": "In our tests on 61 crystals, our DFT code and VASP agreed within 0.05 eV on a centre and 1 point on a share nine times in ten, but another choice of orbitals often changes a share by 10 to 60% of itself, and typically moves a centre by 0.1 eV, or by 0.3 for an early metal's d and 0.7 for a metal's p."}, "notes": ["Our DFT code projects the states on free atoms' orbitals, made orthogonal by Löwdin's method, and our own script averages over energy, so counts and shares are approximate.", "A shell's centre is the mean energy of the middle 80% of its filled states, over all its element's atoms, and its marks are the means around their 10% and 90% points. Its count includes its share of the bonds, so a formally empty shell has one too.", "Energies are from the valence-band top, and states are counted down to −12 eV. A shell may have gaps between its marks, so its centre is a mean and needn't be a level. Weight in a distant band can pull a mark far out, and the centre too.", "The shares of the highest filled and the lowest empty state are means over any states that are degenerate with them. Those within 0.3 eV can differ, since a flatter band nearby can outweigh that state.", "The rest of the states lies in shells that aren't named, such as most elements' outer s, or in no orbital, as between the atoms. Most metals' empty p shells aren't projected on, so their neighbours' counts and shares take in part of that weight.", "These states are calculated without spin–orbit coupling, which would split Au 5d.", "The remaining notes are on the crystal's structure and ground state.", "The gap in r²SCAN is typically 20 to 30% too narrow, by our tests.", "With spin–orbit coupling a gap in r²SCAN is usually too narrow, so it needn't be nearer the real one than the gap without.", "r²SCAN puts the magnetic metals Cr, Fe and Co too low in energy beside many of their compounds, so this crystal's energy above the hull may be too high."], "values": {"filled_shells": {"Co 3d": {"electrons_per_atom": 8.0, "centre_eV": -1.38, "lower_mark_eV": -4.3, "upper_mark_eV": -0.4}, "Au 5d": {"electrons_per_atom": 9.7, "centre_eV": -3.33, "lower_mark_eV": -5.2, "upper_mark_eV": -1.0}, "H 1s": {"electrons_per_atom": 1.3, "centre_eV": -3.93, "lower_mark_eV": -6.8, "upper_mark_eV": -1.0}}, "shares_within_0.3_eV_of_the_valence_band_top_percent": {"H 1s": 48, "Au 5d": 32, "Co 3d": 17, "the rest": 3}, "shares_within_0.3_eV_of_the_conduction_band_bottom_percent": {"Co 3d": 37, "H 1s": 23, "the rest": 39}, "shares_of_the_highest_filled_state_percent": {"H 1s": 61, "Au 5d": 36, "the rest": 3}, "shares_of_the_lowest_empty_state_percent": {"Co 3d": 40, "H 1s": 21, "the rest": 39}}, "structure": {"cell": {"a": 5.005, "c": 5.055}, "sites": [["Na", "2d", "1/3", "2/3", 0.187], ["Co", "1a", 0, 0, 0], ["Au", "1b", 0, 0, 0.5], ["H", "6i", 0.1482, 0.8518, 0.833]], "relaxed_in": "r²SCAN", "starting_structure": "a calculated one from the Alexandria database"}, "ground_state": {"method": "r²SCAN", "program": "our DFT code", "energy_above_hull_meV_per_atom": 51, "magnetic_order": "none"}, "run_times": {"this_property": ["Our DFT code, r²SCAN single point with density of states (10 atoms, 180 k-points, 1,859-point k-mesh for the density of states): 11 s on 16 vCPUs (Intel Xeon)."]}}